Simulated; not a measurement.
{"formula": "TlCdCrF6", "space_group": "Imma", "property": "electric field gradients and quadrupole couplings", "method": {"name": "r²SCAN+U (U = 1 eV on Cr)", "program": "dft", "known_error": "In our tests on 74 crystals, none a known magnet or with a U, 83 quadrupole couplings lay typically 10% from the measured ones, but small ones can be far off, and in four salts with nearly degenerate d orbitals Fe's Mössbauer splittings were mostly 1.6 to 3 times too large."}, "notes": ["The gradients are for atoms at rest. Vzz is the tensor's principal value of largest size. A coupling is the size of eQVzz/h, for the isotope's tabulated quadrupole moment Q (Stone, IAEA, INDC(NDS)-0833, 2021). A site's number counts its element's sites in the structure's order.", "Spin–orbit coupling is left out, which can move the gradients at and beside Tl. In our tests it moved some heavy elements' by next to nothing, and Bi's in Bi₂Se₃ by over half.", "We haven't compared a gradient at Tl with measurement, so the known error doesn't cover it.", "The gradients are those of the magnetic state, whose order, uneven filling of the orbitals or slight distortion can give a site a gradient or an asymmetry that the structure's symmetry forbids. Where it makes a site's atoms differ, the largest is given. An NQR line leaves out the hyperfine field of that order, which would split it.", "The remaining notes are on the crystal's structure and ground state.", "In our tests on five chlorides and bromides, the gap in r²SCAN with a U was up to 1.5 eV too narrow. We have tested no fluoride, whose gap may be several eV too narrow.", "r²SCAN+U can choose the wrong magnetic order, or give one to a crystal that really has none."], "caution": "Some of these results are doubtful; see the notes after them.", "values": {"sites": {"Tl": {"Vzz_1e21_V_per_m2": -3.44, "asymmetry": 0.05}, "Cd": {"Vzz_1e21_V_per_m2": 11.9, "asymmetry": 0.95}, "Cr": {"Vzz_1e21_V_per_m2": 3.83, "asymmetry": 0.02, "Vzz_axis": "along a", "isotope": "53Cr", "quadrupole_coupling_size_MHz": 13.9, "highest_NQR_line_MHz": 6.95}, "F1": {"Vzz_1e21_V_per_m2": 9.93, "asymmetry": 0.31}, "F2": {"Vzz_1e21_V_per_m2": 7.03, "asymmetry": 0.94}, "F3": {"Vzz_1e21_V_per_m2": 7.02, "asymmetry": 0.66}}}, "structure": {"cell": {"a": 7.352, "b": 7.453, "c": 10.123}, "sites": [["Tl", "4e", 0, 0.25, 0.5993], ["Cd", "4a", 0, 0, 0], ["Cr", "4c", 0.25, 0.25, 0.25], ["F", "4e", 0, 0.25, 0.2033], ["F", "4e", 0, 0.25, 0.8942], ["F", "16j", 0.2299, 0.0704, 0.3821]], "relaxed_in": "r²SCAN+U (U = 1 eV on Cr)", "starting_structure": "a calculated one from the Alexandria database"}, "ground_state": {"method": "r²SCAN+U", "program": "dft", "energy_above_hull_meV_per_atom": 29, "magnetic_order": "antiferromagnetic"}, "notes_on_the_results": {"notes": ["By Löwdin's projections, Cr's d orbitals hold 4.07 electrons, and dxy + dx²−y² − (dxz + dyz)/2 − dz² is +0.06, with z along the axis of Vzz. These counts move charge from anions to cations, so they compare only between sites with like neighbours, and to about 0.03 electron. A positive imbalance makes Vzz more positive, but uneven p orbitals, which aren't counted, often outweigh it.", "Where the asymmetry is near 1, Vzz's sign and axis say little."]}, "run_times": {"this_property": ["r²SCAN+U single point with electric field gradients (18 atoms, 5×5×5 k-mesh, spin-polarised): 20 s on 16 vCPUs (Intel Xeon).", "r²SCAN+U single point (18 atoms, 5×5×5 k-mesh, spin-polarised): 52 s on 16 vCPUs (Intel Xeon).", "Together these used 19 vCPU-minutes."]}}